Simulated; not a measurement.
{"series": "Core levels after adsorption of CoCp(CO)2 on Ru(0001)", "what_changes": "how the surface is ended", "about": "These values are gathered from the members' own records, and the series may have further members that aren't given here. A pair of members is compared in the methods that have both. The methods disagree on it if two put it in opposite orders, each by more than any stated margin, and it's otherwise too close to tell if one is within that margin. Signs are counted likewise. A percentage is null where the mean size is within the margin. Agreement between methods doesn't show that they're right.", "quantities": [{"quantity": "Co 2p3/2 binding energy from the Fermi level, in eV", "methods_and_checks": ["Plane-wave PAW DFT in VASP 6.6.1, as the difference of total energies with and without a core hole, corrected on a surface for the hole's periodic images. Each functional takes the same structure, which r²SCAN+rVV10 in our DFT code relaxed, mostly from a learned potential's proposal. Each element's binding energies are tied to one measured line, so the functionals' agreement on their size shows little, and it's their changes between members that test them. The runs have a frozen core, and on our test molecules r²SCAN's 2p shifts of Al, Si, P and S were on average 6 to 7% larger than all-electron PySCF's, by up to 0.6 eV, and some metals' were off by as large a share or more. A small shift whose initial- and final-state parts nearly cancel can be off by a larger one. A member with unlike atoms of an element gives the sort that its note names. Unless the quantity names an element, that atom can be of another element from one member to the next, as the one that binds comes first. Outside metals each face has its own zero, its vacuum level, so a change of binding energy between faces includes that of their potentials, and spectra wouldn't show it as it stands. Members can differ in their site and coverage, and their own records have the known errors."], "members": [{"member": "bare Ru(0001)", "note": "2p3/2 of Co in CoCp(CO)2, bonded to 7 C, and to 2 Ru of the surface; its sort is unchecked against measurements", "r²SCAN": 779.07, "RPBE": 779.09, "PBEsol": 779.11}, {"member": "Ru(0001), with a quarter layer of O in hcp hollows (2×2)", "note": "2p3/2 of Co in CoCp(CO)2, bonded to 7 C, and to 2 Ru of the surface; its sort is unchecked against measurements", "r²SCAN": 779.18, "RPBE": 779.18, "PBEsol": 779.21}], "agreement": {"margin": 0.1, "all methods": {"on_each_member's_sign": {"agree": 2, "disagree": 0}, "on_each_pair's_order": {"agree": 0, "disagree": 0, "too_close_to_tell": 1}}, "RPBE against r²SCAN": {"on_each_member's_sign": {"agree": 2, "disagree": 0}, "on_each_pair's_order": {"agree": 0, "disagree": 0, "too_close_to_tell": 1}, "mean_difference": 0.01, "mean_absolute_difference_as_percent_of_the_mean_size": 0.0, "mean_absolute_difference_in_changes_between_members_as_percent_of_their_mean_size": 18.2}, "PBEsol against r²SCAN": {"on_each_member's_sign": {"agree": 2, "disagree": 0}, "on_each_pair's_order": {"agree": 0, "disagree": 0, "too_close_to_tell": 1}, "mean_difference": 0.035, "mean_absolute_difference_as_percent_of_the_mean_size": 0.0, "mean_absolute_difference_in_changes_between_members_as_percent_of_their_mean_size": 9.1}}}, {"quantity": "shift from free CoCp(CO)2's Co bonded to 7 C, in eV", "methods_and_checks": ["Plane-wave PAW DFT in VASP 6.6.1, as the difference of total energies with and without a core hole, corrected on a surface for the hole's periodic images. Each functional takes the same structure, which r²SCAN+rVV10 in our DFT code relaxed, mostly from a learned potential's proposal. Each element's binding energies are tied to one measured line, so the functionals' agreement on their size shows little, and it's their changes between members that test them. The runs have a frozen core, and on our test molecules r²SCAN's 2p shifts of Al, Si, P and S were on average 6 to 7% larger than all-electron PySCF's, by up to 0.6 eV, and some metals' were off by as large a share or more. A small shift whose initial- and final-state parts nearly cancel can be off by a larger one. A member with unlike atoms of an element gives the sort that its note names. Unless the quantity names an element, that atom can be of another element from one member to the next, as the one that binds comes first. Outside metals each face has its own zero, its vacuum level, so a change of binding energy between faces includes that of their potentials, and spectra wouldn't show it as it stands. Members can differ in their site and coverage, and their own records have the known errors."], "members": [{"member": "bare Ru(0001)", "note": "2p3/2 of Co in CoCp(CO)2, bonded to 7 C, and to 2 Ru of the surface; counted from free CoCp(CO)2's Co bonded to 7 C; its sort is unchecked against measurements", "r²SCAN": -2.36, "RPBE": -2.38, "PBEsol": -2.14}, {"member": "Ru(0001), with a quarter layer of O in hcp hollows (2×2)", "note": "2p3/2 of Co in CoCp(CO)2, bonded to 7 C, and to 2 Ru of the surface; counted from free CoCp(CO)2's Co bonded to 7 C; its sort is unchecked against measurements", "r²SCAN": -2.09, "RPBE": -2.13, "PBEsol": -1.92}], "agreement": {"margin": 0.1, "all methods": {"on_each_member's_sign": {"agree": 2, "disagree": 0}, "on_each_pair's_order": {"agree": 1, "disagree": 0}}, "RPBE against r²SCAN": {"on_each_member's_sign": {"agree": 2, "disagree": 0}, "on_each_pair's_order": {"agree": 1, "disagree": 0}, "mean_difference": -0.03, "mean_absolute_difference_as_percent_of_the_mean_size": 1.3, "mean_absolute_difference_in_changes_between_members_as_percent_of_their_mean_size": 7.4}, "PBEsol against r²SCAN": {"on_each_member's_sign": {"agree": 2, "disagree": 0}, "on_each_pair's_order": {"agree": 1, "disagree": 0}, "mean_difference": 0.195, "mean_absolute_difference_as_percent_of_the_mean_size": 8.8, "mean_absolute_difference_in_changes_between_members_as_percent_of_their_mean_size": 18.5}}}, {"quantity": "O 1s binding energy from the Fermi level, in eV", "methods_and_checks": ["Plane-wave PAW DFT in VASP 6.6.1, as the difference of total energies with and without a core hole, corrected on a surface for the hole's periodic images. Each functional takes the same structure, which r²SCAN+rVV10 in our DFT code relaxed, mostly from a learned potential's proposal. Each element's binding energies are tied to one measured line, so the functionals' agreement on their size shows little, and it's their changes between members that test them. The runs have a frozen core, and on our test molecules r²SCAN's 2p shifts of Al, Si, P and S were on average 6 to 7% larger than all-electron PySCF's, by up to 0.6 eV, and some metals' were off by as large a share or more. A small shift whose initial- and final-state parts nearly cancel can be off by a larger one. A member with unlike atoms of an element gives the sort that its note names. Unless the quantity names an element, that atom can be of another element from one member to the next, as the one that binds comes first. Outside metals each face has its own zero, its vacuum level, so a change of binding energy between faces includes that of their potentials, and spectra wouldn't show it as it stands. Members can differ in their site and coverage, and their own records have the known errors."], "members": [{"member": "bare Ru(0001)", "note": "1s of O in CoCp(CO)2, bonded to C, and to Ru of the surface; its sort is unchecked against measurements", "r²SCAN": 530.73, "RPBE": 530.75, "PBEsol": 530.89}, {"member": "Ru(0001), with a quarter layer of O in hcp hollows (2×2)", "note": "1s of O in CoCp(CO)2, bonded to C, and to Ru of the surface; its sort is unchecked against measurements", "r²SCAN": 530.98, "RPBE": 530.99, "PBEsol": 531.13}], "agreement": {"margin": 0.1, "all methods": {"on_each_member's_sign": {"agree": 2, "disagree": 0}, "on_each_pair's_order": {"agree": 1, "disagree": 0}}, "RPBE against r²SCAN": {"on_each_member's_sign": {"agree": 2, "disagree": 0}, "on_each_pair's_order": {"agree": 1, "disagree": 0}, "mean_difference": 0.015, "mean_absolute_difference_as_percent_of_the_mean_size": 0.0, "mean_absolute_difference_in_changes_between_members_as_percent_of_their_mean_size": 4.0}, "PBEsol against r²SCAN": {"on_each_member's_sign": {"agree": 2, "disagree": 0}, "on_each_pair's_order": {"agree": 1, "disagree": 0}, "mean_difference": 0.155, "mean_absolute_difference_as_percent_of_the_mean_size": 0.0, "mean_absolute_difference_in_changes_between_members_as_percent_of_their_mean_size": 4.0}}}, {"quantity": "shift from free CoCp(CO)2's O bonded to C, in eV", "methods_and_checks": ["Plane-wave PAW DFT in VASP 6.6.1, as the difference of total energies with and without a core hole, corrected on a surface for the hole's periodic images. Each functional takes the same structure, which r²SCAN+rVV10 in our DFT code relaxed, mostly from a learned potential's proposal. Each element's binding energies are tied to one measured line, so the functionals' agreement on their size shows little, and it's their changes between members that test them. The runs have a frozen core, and on our test molecules r²SCAN's 2p shifts of Al, Si, P and S were on average 6 to 7% larger than all-electron PySCF's, by up to 0.6 eV, and some metals' were off by as large a share or more. A small shift whose initial- and final-state parts nearly cancel can be off by a larger one. A member with unlike atoms of an element gives the sort that its note names. Unless the quantity names an element, that atom can be of another element from one member to the next, as the one that binds comes first. Outside metals each face has its own zero, its vacuum level, so a change of binding energy between faces includes that of their potentials, and spectra wouldn't show it as it stands. Members can differ in their site and coverage, and their own records have the known errors."], "members": [{"member": "bare Ru(0001)", "note": "1s of O in CoCp(CO)2, bonded to C, and to Ru of the surface; counted from free CoCp(CO)2's O bonded to C; its sort is unchecked against measurements", "r²SCAN": -3.24, "RPBE": -3.25, "PBEsol": -3.02}, {"member": "Ru(0001), with a quarter layer of O in hcp hollows (2×2)", "note": "1s of O in CoCp(CO)2, bonded to C, and to Ru of the surface; counted from free CoCp(CO)2's O bonded to C; its sort is unchecked against measurements", "r²SCAN": -2.83, "RPBE": -2.86, "PBEsol": -2.65}], "agreement": {"margin": 0.1, "all methods": {"on_each_member's_sign": {"agree": 2, "disagree": 0}, "on_each_pair's_order": {"agree": 1, "disagree": 0}}, "RPBE against r²SCAN": {"on_each_member's_sign": {"agree": 2, "disagree": 0}, "on_each_pair's_order": {"agree": 1, "disagree": 0}, "mean_difference": -0.02, "mean_absolute_difference_as_percent_of_the_mean_size": 0.7, "mean_absolute_difference_in_changes_between_members_as_percent_of_their_mean_size": 4.9}, "PBEsol against r²SCAN": {"on_each_member's_sign": {"agree": 2, "disagree": 0}, "on_each_pair's_order": {"agree": 1, "disagree": 0}, "mean_difference": 0.2, "mean_absolute_difference_as_percent_of_the_mean_size": 6.6, "mean_absolute_difference_in_changes_between_members_as_percent_of_their_mean_size": 9.8}}}, {"quantity": "C 1s binding energy from the Fermi level, in eV", "methods_and_checks": ["Plane-wave PAW DFT in VASP 6.6.1, as the difference of total energies with and without a core hole, corrected on a surface for the hole's periodic images. Each functional takes the same structure, which r²SCAN+rVV10 in our DFT code relaxed, mostly from a learned potential's proposal. Each element's binding energies are tied to one measured line, so the functionals' agreement on their size shows little, and it's their changes between members that test them. The runs have a frozen core, and on our test molecules r²SCAN's 2p shifts of Al, Si, P and S were on average 6 to 7% larger than all-electron PySCF's, by up to 0.6 eV, and some metals' were off by as large a share or more. A small shift whose initial- and final-state parts nearly cancel can be off by a larger one. A member with unlike atoms of an element gives the sort that its note names. Unless the quantity names an element, that atom can be of another element from one member to the next, as the one that binds comes first. Outside metals each face has its own zero, its vacuum level, so a change of binding energy between faces includes that of their potentials, and spectra wouldn't show it as it stands. Members can differ in their site and coverage, and their own records have the known errors."], "members": [{"member": "bare Ru(0001)", "note": "1s of C in CoCp(CO)2, bonded to O and Co, and to 3 Ru of the surface; its sort is unchecked against measurements", "r²SCAN": 285.26, "RPBE": 285.28, "PBEsol": 285.48}, {"member": "Ru(0001), with a quarter layer of O in hcp hollows (2×2)", "note": "1s of C in CoCp(CO)2, bonded to O and Co, and to 3 Ru of the surface; its sort is unchecked against measurements", "r²SCAN": 285.4, "RPBE": 285.4, "PBEsol": 285.6}], "agreement": {"margin": 0.1, "all methods": {"on_each_member's_sign": {"agree": 2, "disagree": 0}, "on_each_pair's_order": {"agree": 1, "disagree": 0}}, "RPBE against r²SCAN": {"on_each_member's_sign": {"agree": 2, "disagree": 0}, "on_each_pair's_order": {"agree": 1, "disagree": 0}, "mean_difference": 0.01, "mean_absolute_difference_as_percent_of_the_mean_size": 0.0, "mean_absolute_difference_in_changes_between_members_as_percent_of_their_mean_size": 14.3}, "PBEsol against r²SCAN": {"on_each_member's_sign": {"agree": 2, "disagree": 0}, "on_each_pair's_order": {"agree": 1, "disagree": 0}, "mean_difference": 0.21, "mean_absolute_difference_as_percent_of_the_mean_size": 0.1, "mean_absolute_difference_in_changes_between_members_as_percent_of_their_mean_size": 14.3}}}, {"quantity": "shift from free CoCp(CO)2's C bonded to O and Co, in eV", "methods_and_checks": ["Plane-wave PAW DFT in VASP 6.6.1, as the difference of total energies with and without a core hole, corrected on a surface for the hole's periodic images. Each functional takes the same structure, which r²SCAN+rVV10 in our DFT code relaxed, mostly from a learned potential's proposal. Each element's binding energies are tied to one measured line, so the functionals' agreement on their size shows little, and it's their changes between members that test them. The runs have a frozen core, and on our test molecules r²SCAN's 2p shifts of Al, Si, P and S were on average 6 to 7% larger than all-electron PySCF's, by up to 0.6 eV, and some metals' were off by as large a share or more. A small shift whose initial- and final-state parts nearly cancel can be off by a larger one. A member with unlike atoms of an element gives the sort that its note names. Unless the quantity names an element, that atom can be of another element from one member to the next, as the one that binds comes first. Outside metals each face has its own zero, its vacuum level, so a change of binding energy between faces includes that of their potentials, and spectra wouldn't show it as it stands. Members can differ in their site and coverage, and their own records have the known errors."], "members": [{"member": "bare Ru(0001)", "note": "1s of C in CoCp(CO)2, bonded to O and Co, and to 3 Ru of the surface; counted from free CoCp(CO)2's C bonded to O and Co; its sort is unchecked against measurements", "r²SCAN": -2.52, "RPBE": -2.4, "PBEsol": -2.21}, {"member": "Ru(0001), with a quarter layer of O in hcp hollows (2×2)", "note": "1s of C in CoCp(CO)2, bonded to O and Co, and to 3 Ru of the surface; counted from free CoCp(CO)2's C bonded to O and Co; its sort is unchecked against measurements", "r²SCAN": -2.22, "RPBE": -2.12, "PBEsol": -1.96}], "agreement": {"margin": 0.1, "all methods": {"on_each_member's_sign": {"agree": 2, "disagree": 0}, "on_each_pair's_order": {"agree": 1, "disagree": 0}}, "RPBE against r²SCAN": {"on_each_member's_sign": {"agree": 2, "disagree": 0}, "on_each_pair's_order": {"agree": 1, "disagree": 0}, "mean_difference": 0.11, "mean_absolute_difference_as_percent_of_the_mean_size": 4.6, "mean_absolute_difference_in_changes_between_members_as_percent_of_their_mean_size": 6.7}, "PBEsol against r²SCAN": {"on_each_member's_sign": {"agree": 2, "disagree": 0}, "on_each_pair's_order": {"agree": 1, "disagree": 0}, "mean_difference": 0.285, "mean_absolute_difference_as_percent_of_the_mean_size": 12.0, "mean_absolute_difference_in_changes_between_members_as_percent_of_their_mean_size": 16.7}}}, {"quantity": "shift from free CoCp(CO)2's C bonded to H, 2 C and Co, in eV", "methods_and_checks": ["Plane-wave PAW DFT in VASP 6.6.1, as the difference of total energies with and without a core hole, corrected on a surface for the hole's periodic images. Each functional takes the same structure, which r²SCAN+rVV10 in our DFT code relaxed, mostly from a learned potential's proposal. Each element's binding energies are tied to one measured line, so the functionals' agreement on their size shows little, and it's their changes between members that test them. The runs have a frozen core, and on our test molecules r²SCAN's 2p shifts of Al, Si, P and S were on average 6 to 7% larger than all-electron PySCF's, by up to 0.6 eV, and some metals' were off by as large a share or more. A small shift whose initial- and final-state parts nearly cancel can be off by a larger one. A member with unlike atoms of an element gives the sort that its note names. Unless the quantity names an element, that atom can be of another element from one member to the next, as the one that binds comes first. Outside metals each face has its own zero, its vacuum level, so a change of binding energy between faces includes that of their potentials, and spectra wouldn't show it as it stands. Members can differ in their site and coverage, and their own records have the known errors."], "members": [{"member": "bare Ru(0001)", "note": "1s of C in CoCp(CO)2, bonded to H, 2 C and Co; counted from free CoCp(CO)2's C bonded to H, 2 C and Co; its sort is unchecked against measurements", "r²SCAN": -1.42, "RPBE": -1.51, "PBEsol": -1.35}, {"member": "Ru(0001), with a quarter layer of O in hcp hollows (2×2)", "note": "1s of C in CoCp(CO)2, bonded to H, 2 C and Co; counted from free CoCp(CO)2's C bonded to H, 2 C and Co; its sort is unchecked against measurements", "r²SCAN": -1.18, "RPBE": -1.28, "PBEsol": -1.14}], "agreement": {"margin": 0.1, "all methods": {"on_each_member's_sign": {"agree": 2, "disagree": 0}, "on_each_pair's_order": {"agree": 1, "disagree": 0}}, "RPBE against r²SCAN": {"on_each_member's_sign": {"agree": 2, "disagree": 0}, "on_each_pair's_order": {"agree": 1, "disagree": 0}, "mean_difference": -0.095, "mean_absolute_difference_as_percent_of_the_mean_size": 7.3, "mean_absolute_difference_in_changes_between_members_as_percent_of_their_mean_size": 4.2}, "PBEsol against r²SCAN": {"on_each_member's_sign": {"agree": 2, "disagree": 0}, "on_each_pair's_order": {"agree": 1, "disagree": 0}, "mean_difference": 0.055, "mean_absolute_difference_as_percent_of_the_mean_size": 4.2, "mean_absolute_difference_in_changes_between_members_as_percent_of_their_mean_size": 12.5}}}, {"quantity": "shift from the substrate's own line, of a surface atom that the species has changed, in eV", "methods_and_checks": ["Plane-wave PAW DFT in VASP 6.6.1, as the difference of total energies with and without a core hole, corrected on a surface for the hole's periodic images. Each functional takes the same structure, which r²SCAN+rVV10 in our DFT code relaxed, mostly from a learned potential's proposal. Each element's binding energies are tied to one measured line, so the functionals' agreement on their size shows little, and it's their changes between members that test them. The runs have a frozen core, and on our test molecules r²SCAN's 2p shifts of Al, Si, P and S were on average 6 to 7% larger than all-electron PySCF's, by up to 0.6 eV, and some metals' were off by as large a share or more. A small shift whose initial- and final-state parts nearly cancel can be off by a larger one. A member with unlike atoms of an element gives the sort that its note names. Unless the quantity names an element, that atom can be of another element from one member to the next, as the one that binds comes first. Outside metals each face has its own zero, its vacuum level, so a change of binding energy between faces includes that of their potentials, and spectra wouldn't show it as it stands. Members can differ in their site and coverage, and their own records have the known errors."], "members": [{"member": "bare Ru(0001)", "note": "3d5/2 of surface Ru bonded to 9 Ru, and to C and Co of the species; its sort is unchecked against measurements", "r²SCAN": -0.28, "RPBE": -0.27, "PBEsol": -0.26}, {"member": "Ru(0001), with a quarter layer of O in hcp hollows (2×2)", "note": "3d5/2 of surface Ru bonded to O and 9 Ru, and to 2 C of the species; its sort is unchecked against measurements", "r²SCAN": 0.2, "RPBE": 0.2, "PBEsol": 0.2}], "agreement": {"margin": 0.1, "all methods": {"on_each_member's_sign": {"agree": 2, "disagree": 0}, "on_each_pair's_order": {"agree": 1, "disagree": 0}}, "RPBE against r²SCAN": {"on_each_member's_sign": {"agree": 2, "disagree": 0}, "on_each_pair's_order": {"agree": 1, "disagree": 0}, "mean_difference": 0.005, "mean_absolute_difference_as_percent_of_the_mean_size": 2.1, "mean_absolute_difference_in_changes_between_members_as_percent_of_their_mean_size": 2.1}, "PBEsol against r²SCAN": {"on_each_member's_sign": {"agree": 2, "disagree": 0}, "on_each_pair's_order": {"agree": 1, "disagree": 0}, "mean_difference": 0.01, "mean_absolute_difference_as_percent_of_the_mean_size": 4.2, "mean_absolute_difference_in_changes_between_members_as_percent_of_their_mean_size": 4.2}}}]}